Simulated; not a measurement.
{"formula": "TaVMoFe", "space_group": "F-43m", "property": "plasma frequency and Fermi velocity", "method": {"name": "r²SCAN", "program": "The DFT code and BoltzTraP2 26.3.1", "known_error": "In our tests on 28 metals, its plasma frequencies missed the measured ones by 13% in the median and were mostly too high, most of all in the magnets Fe and FeSn, at 1.7 and 2.6 times the measured."}, "notes": ["BoltzTraP2 interpolated the bands from 286 irreducible k-points. The sums over the Fermi surface are at 300 K, without spin–orbit coupling. The plasma frequency is Drude's, unscreened. All electrons are taken to have one mean free path λ, which isn't calculated. Correlations that make electrons heavier are left out.", "These are the figures of the magnetic order that is given, and can change much with that order.", "The remaining notes are on the crystal's structure and ground state.", "r²SCAN puts the magnetic metals Cr, Fe and Co too low in energy beside many of their compounds, so one that has been made can seem unstable, most of all where that element is among its competing phases.", "r²SCAN can give a metal moments that are too large, or that the real one lacks, and can choose the wrong order."], "values": {"plasma_frequency_eV": 4.86, "rms_fermi_velocity_1e5_m_per_s": 4.93, "resistivity_times_mean_free_path_1e-16_ohm_m2": 10.9, "spin_polarisation_of_current_percent": -6}, "structure": {"cell": {"a": 6.161}, "sites": [["Ta", "4a", 0, 0, 0], ["V", "4b", 0.5, 0.5, 0.5], ["Mo", "4c", 0.25, 0.25, 0.25], ["Fe", "4d", 0.75, 0.75, 0.75]], "relaxed_in": "r²SCAN", "starting_structure": "a calculated one from the Alexandria database"}, "ground_state": {"method": "r²SCAN", "program": "dft", "energy_above_hull_meV_per_atom": 131, "magnetic_order": "ferrimagnetic"}, "notes_on_the_results": {"notes": ["The mean plasma frequency is 3.33 eV for the majority spin and 3.54 eV for the minority spin, which add in squares. In these sums the two spins have 0.31 and 0.23 states per eV and atom, with root-mean-square velocities of 4.44 and 5.52 × 10⁵ m/s. With one relaxation time, the current's spin polarisation is 6%, in favour of the minority spin."]}, "run_times": {"this_property": ["r²SCAN single point with band energies, 5 runs (4 atoms, 15×15×15 k-mesh, spin-polarised): from 29 s (bands at 56 k-points) to 57 s (bands at 320 k-points) on 4 vCPUs (Intel Xeon), summing to 3.5 min.", "BoltzTraP2, band interpolation and Boltzmann transport, 3 runs (4 atoms, 8 bands): from 11 s (286 irreducible k-points) to 20 s (120 irreducible k-points) on 4 vCPUs (AMD EPYC), summing to 48 s.", "Together these used 17 vCPU-minutes."]}}